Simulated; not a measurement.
{"material": "amorphous Hf₀.₆Ti₀.₄O₂ on GaN", "family": "amorphous insulators on GaN and silicon carbide", "design": {"channel": "GaN", "host": "Hf", "guest": "Ti", "share": 0.4, "nitrogen": 0}, "what": "one periodic stack of amorphous Hf₀.₆Ti₀.₄O₂ and GaN(0001), with two interfaces", "formula": "Ga120Hf21Ti14H18N120O79", "method": "Quenched from the melt with the learned potential PET-MAD, and partly relaxed in r²SCAN with the channel's inner planes held. The barriers use this stack's line-up, HSE06 edges for the channel, and dielectric-dependent PBE0 edges for the vibrating glass. The channel is two mirrored halves, whose backs are capped with hydrogen and face each other across a gap.", "check_against_measurements": {"summary": "Barriers for holes were compared with 18 photoemission values from three groups, mostly of simple oxides on GaN. A change of insulator within one group's values was 0.63 eV off, against 1.03 eV for predicting no change, but among the metal oxides alone it was hardly better than predicting no change. Barriers for electrons failed the same check (1.6 eV off, no better than no change), and oxynitrides, the interface's own dipole and the other properties are unchecked.", "properties": {"barrier for holes": {"bar": "missed, with an error in a change of 0.63 eV, where 0.5 was allowed and predicting no change gives 1.03", "least_change_taken_as_resolved": "0.65 eV"}}, "failed": {"barrier for electrons": "an error in a change of 1.63 eV, against a bar of 0.50 and 1.60 for predicting no change"}}, "known_limit": "Against 12 measured cases on GaN and SiC, ten of this method's conduction edges were within about 0.8 eV, as often high as low. MgO's was about 3 eV too low, and that of an oxide of Al and Ti 1.5 eV too high. So a change in the barrier for electrons between insulators was no better than predicting none.", "caveats": ["By our own rule, a cell is partly crystallised if its cations' strongest Bragg peak is over half a perfect crystal's. Glassy ones have 0.15 to 0.4 of it, and some lie between.", "The hybrid's gaps of these glasses can miss those of real films by about 2 eV either way. Silica's is 9.9 eV against a measured 8.9 (Afanas'ev and Stesmans, 2000), and MgO's barriers on GaN are 2.3 eV for holes and 0.1 for electrons, against a measured 1.2 and 2.8 (Supardan and colleagues, 2019)."], "against_photoemission": "This very pair wasn't compared. In the check's HfO₂ on GaN, the barrier for holes is 0.31 eV above the median of 2 series of measurements (whose values span 1.3 eV). This design may miss by another amount.", "quench_ps": 13.8, "partly_crystallised": false, "strongest_bragg_peak_of_the_cations": 0.321, "barriers_ev": {"electrons": 1.431, "holes": 0.748}, "r2scan_gap_at_one_k_point_ev": 2.368, "largest_force_left_ev_angstrom": 0.124, "structure_from_learned_potential": {"lattice_angstrom": [[9.567, 5.524, 0.0], [-9.567, 5.524, 0.0], [0.0, 0.0, 44.128]], "sites_fractional": [["Ga", 0.0001, 0.4994, 0.6362], ["Ga", 0.1685, 0.8333, 0.6352], ["Ga", 0.9992, 0.9933, 0.6371], ["Ga", 0.1687, 0.3361, 0.6362], ["Ga", 0.3321, 0.6657, 0.6344], ["Ga", 0.3271, 0.163, 0.6359], ["Ga", 0.4975, 0.495, 0.6353], ["Ga", 0.6643, 0.8316, 0.6283], ["Ga", 0.5069, 0.0043, 0.6342], ["Ga", 0.6593, 0.3267, 0.6355], ["Ga", 0.8347, 0.665, 0.6366], ["Ga", 0.8332, 0.1708, 0.6371], ["N", 0.1667, 0.6658, 0.6207], ["N", 0.337, 0.0022, 0.6211], ["N", 0.1607, 0.1646, 0.6218], ["N", 0.3347, 0.501, 0.6207], ["N", 0.4984, 0.8322, 0.6195], ["N", 0.4945, 0.3297, 0.6205], ["N", 0.6647, 0.6638, 0.6214], ["N", 0.8334, 0.0004, 0.6231], ["N", 0.6704, 0.1678, 0.6198], ["N", 0.8292, 0.4954, 0.6222], ["N", 0.001, 0.8308, 0.6208], ["N", 0.0006, 0.3316, 0.6212], ["Ga", 0.1662, 0.6663, 0.5768], ["Ga", 0.3337, 0.0007, 0.577], ["Ga", 0.1661, 0.1668, 0.5775], ["Ga", 0.3332, 0.4997, 0.5768], ["Ga", 0.4982, 0.8331, 0.5755], ["Ga", 0.4992, 0.3323, 0.5768], ["Ga", 0.6665, 0.6644, 0.5764], ["Ga", 0.8357, 0.0026, 0.577], ["Ga", 0.6677, 0.1673, 0.5765], ["Ga", 0.833, 0.499, 0.5777], ["Ga", 0.0004, 0.8331, 0.577], ["Ga", 0.0004, 0.3334, 0.5774], ["N", 0.0, 0.5, 0.5625], ["N", 0.1667, 0.8333, 0.5625], ["N", 0.0, 0.0, 0.5625], ["N", 0.1667, 0.3333, 0.5625], ["N", 0.3333, 0.6667, 0.5625], ["N", 0.3333, 0.1667, 0.5625], ["N", 0.5, 0.5, 0.5625], ["N", 0.6667, 0.8333, 0.5625], ["N", 0.5, 0.0, 0.5625], ["N", 0.6667, 0.3333, 0.5625], ["N", 0.8333, 0.6667, 0.5625], ["N", 0.8333, 0.1667, 0.5625], ["Ga", 0.0, 0.5, 0.5181], ["Ga", 0.1667, 0.8333, 0.5181], ["Ga", 0.0, 0.0, 0.5181], ["Ga", 0.1667, 0.3333, 0.5181], ["Ga", 0.3333, 0.6667, 0.5181], ["Ga", 0.3333, 0.1667, 0.5181], ["Ga", 0.5, 0.5, 0.5181], ["Ga", 0.6667, 0.8333, 0.5181], ["Ga", 0.5, 0.0, 0.5181], ["Ga", 0.6667, 0.3333, 0.5181], ["Ga", 0.8333, 0.6667, 0.5181], ["Ga", 0.8333, 0.1667, 0.5181], ["N", 0.1667, 0.6667, 0.5036], ["N", 0.3333, 1.0, 0.5036], ["N", 0.1667, 0.1667, 0.5036], ["N", 0.3333, 0.5, 0.5036], ["N", 0.5, 0.8333, 0.5036], ["N", 0.5, 0.3333, 0.5036], ["N", 0.6667, 0.6667, 0.5036], ["N", 0.8333, 1.0, 0.5036], ["N", 0.6667, 0.1667, 0.5036], ["N", 0.8333, 0.5, 0.5036], ["N", 0.0, 0.8333, 0.5036], ["N", 1.0, 0.3333, 0.5036], ["Ga", 0.1667, 0.6667, 0.4593], ["Ga", 0.3333, 1.0, 0.4593], ["Ga", 0.1667, 0.1667, 0.4593], ["Ga", 0.3333, 0.5, 0.4593], ["Ga", 0.5, 0.8333, 0.4593], ["Ga", 0.5, 0.3333, 0.4593], ["Ga", 0.6667, 0.6667, 0.4593], ["Ga", 0.8333, 1.0, 0.4593], ["Ga", 0.6667, 0.1667, 0.4593], ["Ga", 0.8333, 0.5, 0.4593], ["Ga", 0.0, 0.8333, 0.4593], ["Ga", 1.0, 0.3333, 0.4593], ["N", 0.0, 0.5, 0.4447], ["N", 0.1667, 0.8333, 0.4447], ["N", 0.0, 0.0, 0.4447], ["N", 0.1667, 0.3333, 0.4447], ["N", 0.3333, 0.6667, 0.4447], ["N", 0.3333, 0.1667, 0.4447], ["N", 0.5, 0.5, 0.4447], ["N", 0.6667, 0.8333, 0.4447], ["N", 0.5, 0.0, 0.4447], ["N", 0.6667, 0.3333, 0.4447], ["N", 0.8333, 0.6667, 0.4447], ["N", 0.8333, 0.1667, 0.4447], ["Ga", 0.0, 0.5, 0.4004], ["Ga", 0.1667, 0.8333, 0.4004], ["Ga", 0.0, 0.0, 0.4004], ["Ga", 0.1667, 0.3333, 0.4004], ["Ga", 0.3333, 0.6667, 0.4004], ["Ga", 0.3333, 0.1667, 0.4004], ["Ga", 0.5, 0.5, 0.4004], ["Ga", 0.6667, 0.8333, 0.4004], ["Ga", 0.5, 0.0, 0.4004], ["Ga", 0.6667, 0.3333, 0.4004], ["Ga", 0.8333, 0.6667, 0.4004], ["Ga", 0.8333, 0.1667, 0.4004], ["N", 0.1667, 0.6667, 0.3859], ["N", 0.3333, 1.0, 0.3859], ["N", 0.1667, 0.1667, 0.3859], ["N", 0.3333, 0.5, 0.3859], ["N", 0.5, 0.8333, 0.3859], ["N", 0.5, 0.3333, 0.3859], ["N", 0.6667, 0.6667, 0.3859], ["N", 0.8333, 1.0, 0.3859], ["N", 0.6667, 0.1667, 0.3859], ["N", 0.8333, 0.5, 0.3859], ["N", 0.0, 0.8333, 0.3859], ["N", 1.0, 0.3333, 0.3859], ["H", 0.3333, 1.0, 0.3628], ["H", 0.1667, 0.1667, 0.3628], ["H", 0.3333, 0.5, 0.3628], ["H", 0.5, 0.8333, 0.3628], ["H", 0.6667, 0.6667, 0.3628], ["H", 0.6667, 0.1667, 0.3628], ["H", 0.8333, 0.5, 0.3628], ["H", 0.0, 0.8333, 0.3628], ["H", 1.0, 0.3333, 0.3628], ["Ga", 0.9895, 0.4999, 0.0], ["Ga", 0.1627, 0.8331, 0.9983], ["Ga", 0.9965, 0.9964, 0.0006], ["Ga", 0.1618, 0.3335, 0.998], ["Ga", 0.3249, 0.6642, 0.0005], ["Ga", 0.333, 0.1674, 0.9987], ["Ga", 0.4918, 0.4988, 0.9999], ["Ga", 0.6611, 0.8306, 0.0007], ["Ga", 0.5005, 0.0038, 0.0006], ["Ga", 0.6601, 0.333, 0.0039], ["Ga", 0.8283, 0.6659, 0.0021], ["Ga", 0.8325, 0.1687, 0.0001], ["N", 0.1596, 0.6665, 0.0142], ["N", 0.3306, 0.9987, 0.0138], ["N", 0.1636, 0.1666, 0.0128], ["N", 0.3246, 0.4983, 0.0149], ["N", 0.4945, 0.8322, 0.0136], ["N", 0.4912, 0.3332, 0.0155], ["N", 0.6598, 0.6653, 0.0149], ["N", 0.8301, 0.9991, 0.0142], ["N", 0.6673, 0.1679, 0.0157], ["N", 0.827, 0.5001, 0.0163], ["N", 0.9979, 0.8316, 0.015], ["N", 0.997, 0.3354, 0.0136], ["Ga", 0.1657, 0.667, 0.0585], ["Ga", 0.3327, 0.9997, 0.0583], ["Ga", 0.1669, 0.1674, 0.058], ["Ga", 0.3319, 0.4994, 0.0587], ["Ga", 0.4991, 0.833, 0.0586], ["Ga", 0.498, 0.3333, 0.0593], ["Ga", 0.6654, 0.6661, 0.059], ["Ga", 0.8332, 1.0, 0.0588], ["Ga", 0.6672, 0.1666, 0.0595], ["Ga", 0.8333, 0.5003, 0.0598], ["Ga", 0.0005, 0.8332, 0.059], ["Ga", 0.0003, 0.3339, 0.0583], ["N", 0.0, 0.5, 0.0734], ["N", 0.1667, 0.8333, 0.0734], ["N", 0.0, 0.0, 0.0734], ["N", 0.1667, 0.3333, 0.0734], ["N", 0.3333, 0.6667, 0.0734], ["N", 0.3333, 0.1667, 0.0734], ["N", 0.5, 0.5, 0.0734], ["N", 0.6667, 0.8333, 0.0734], ["N", 0.5, 0.0, 0.0734], ["N", 0.6667, 0.3333, 0.0734], ["N", 0.8333, 0.6667, 0.0734], ["N", 0.8333, 0.1667, 0.0734], ["Ga", 0.0, 0.5, 0.1177], ["Ga", 0.1667, 0.8333, 0.1177], ["Ga", 0.0, 0.0, 0.1177], ["Ga", 0.1667, 0.3333, 0.1177], ["Ga", 0.3333, 0.6667, 0.1177], ["Ga", 0.3333, 0.1667, 0.1177], ["Ga", 0.5, 0.5, 0.1177], ["Ga", 0.6667, 0.8333, 0.1177], ["Ga", 0.5, 0.0, 0.1177], ["Ga", 0.6667, 0.3333, 0.1177], ["Ga", 0.8333, 0.6667, 0.1177], ["Ga", 0.8333, 0.1667, 0.1177], ["N", 0.1667, 0.6667, 0.1322], ["N", 0.3333, 1.0, 0.1322], ["N", 0.1667, 0.1667, 0.1322], ["N", 0.3333, 0.5, 0.1322], ["N", 0.5, 0.8333, 0.1322], ["N", 0.5, 0.3333, 0.1322], ["N", 0.6667, 0.6667, 0.1322], ["N", 0.8333, 1.0, 0.1322], ["N", 0.6667, 0.1667, 0.1322], ["N", 0.8333, 0.5, 0.1322], ["N", 0.0, 0.8333, 0.1322], ["N", 1.0, 0.3333, 0.1322], ["Ga", 0.1667, 0.6667, 0.1766], ["Ga", 0.3333, 1.0, 0.1766], ["Ga", 0.1667, 0.1667, 0.1766], ["Ga", 0.3333, 0.5, 0.1766], ["Ga", 0.5, 0.8333, 0.1766], ["Ga", 0.5, 0.3333, 0.1766], ["Ga", 0.6667, 0.6667, 0.1766], ["Ga", 0.8333, 1.0, 0.1766], ["Ga", 0.6667, 0.1667, 0.1766], ["Ga", 0.8333, 0.5, 0.1766], ["Ga", 0.0, 0.8333, 0.1766], ["Ga", 1.0, 0.3333, 0.1766], ["N", 0.0, 0.5, 0.1911], ["N", 0.1667, 0.8333, 0.1911], ["N", 0.0, 0.0, 0.1911], ["N", 0.1667, 0.3333, 0.1911], ["N", 0.3333, 0.6667, 0.1911], ["N", 0.3333, 0.1667, 0.1911], ["N", 0.5, 0.5, 0.1911], ["N", 0.6667, 0.8333, 0.1911], ["N", 0.5, 0.0, 0.1911], ["N", 0.6667, 0.3333, 0.1911], ["N", 0.8333, 0.6667, 0.1911], ["N", 0.8333, 0.1667, 0.1911], ["Ga", 0.0, 0.5, 0.2354], ["Ga", 0.1667, 0.8333, 0.2354], ["Ga", 0.0, 0.0, 0.2354], ["Ga", 0.1667, 0.3333, 0.2354], ["Ga", 0.3333, 0.6667, 0.2354], ["Ga", 0.3333, 0.1667, 0.2354], ["Ga", 0.5, 0.5, 0.2354], ["Ga", 0.6667, 0.8333, 0.2354], ["Ga", 0.5, 0.0, 0.2354], ["Ga", 0.6667, 0.3333, 0.2354], ["Ga", 0.8333, 0.6667, 0.2354], ["Ga", 0.8333, 0.1667, 0.2354], ["N", 0.1667, 0.6667, 0.2499], ["N", 0.3333, 1.0, 0.2499], ["N", 0.1667, 0.1667, 0.2499], ["N", 0.3333, 0.5, 0.2499], ["N", 0.5, 0.8333, 0.2499], ["N", 0.5, 0.3333, 0.2499], ["N", 0.6667, 0.6667, 0.2499], ["N", 0.8333, 1.0, 0.2499], ["N", 0.6667, 0.1667, 0.2499], ["N", 0.8333, 0.5, 0.2499], ["N", 0.0, 0.8333, 0.2499], ["N", 1.0, 0.3333, 0.2499], ["H", 0.3333, 1.0, 0.273], ["H", 0.1667, 0.1667, 0.273], ["H", 0.3333, 0.5, 0.273], ["H", 0.5, 0.8333, 0.273], ["H", 0.6667, 0.6667, 0.273], ["H", 0.6667, 0.1667, 0.273], ["H", 0.8333, 0.5, 0.273], ["H", 0.0, 0.8333, 0.273], ["H", 1.0, 0.3333, 0.273], ["O", 0.6697, 0.8447, 0.9572], ["Hf", 0.6657, 0.1687, 0.7076], ["Ti", 0.3113, 0.3608, 0.8334], ["O", 0.1542, 0.3401, 0.9554], ["Ti", 0.7493, 0.2553, 0.8074], ["O", 0.2052, 0.8442, 0.6756], ["Hf", 0.8316, 0.8283, 0.9323], ["O", 0.316, 0.9806, 0.7786], ["O", 0.095, 0.9291, 0.7296], ["O", 0.3709, 0.4878, 0.7848], ["O", 0.8312, 0.0008, 0.9152], ["O", 0.3334, 0.2377, 0.8019], ["O", 0.4571, 0.5099, 0.9598], ["Hf", 0.3587, 0.8561, 0.6974], ["Ti", 0.277, 0.6159, 0.8766], ["O", 0.017, 0.1661, 0.7172], ["O", 0.596, 0.2683, 0.6743], ["O", 0.8442, 0.159, 0.9573], ["Hf", 0.1289, 0.6495, 0.9326], ["O", 0.9581, 0.6706, 0.7417], ["O", 0.9659, 0.001, 0.8483], ["Ti", 0.2797, 0.2916, 0.7662], ["O", 0.3397, 0.029, 0.9078], ["Hf", 0.5256, 0.1803, 0.9298], ["O", 0.846, 0.9903, 0.7992], ["O", 0.4227, 0.4257, 0.733], ["O", 0.8672, 0.2162, 0.7894], ["O", 0.3105, 0.7796, 0.7401], ["O", 0.5925, 0.2992, 0.8259], ["Ti", 0.6871, 0.0062, 0.9385], ["O", 0.021, 0.4974, 0.6765], ["O", 0.7057, 0.8023, 0.8464], ["Hf", 0.7719, 0.2839, 0.8742], ["O", 0.4602, 0.034, 0.7232], ["O", 0.9967, 0.9665, 0.9588], ["O", 0.5359, 0.5017, 0.8413], ["O", 0.4784, 0.4687, 0.6771], ["O", 0.4757, 0.6701, 0.7374], ["O", 0.5754, 0.1275, 0.7879], ["Hf", 0.9265, 0.1513, 0.8352], ["O", 0.9272, 0.2302, 0.8812], ["O", 0.1008, 0.2016, 0.7699], ["Hf", 0.7836, 0.4764, 0.7482], ["O", 0.6393, 0.3407, 0.9633], ["O", 0.4456, 0.7919, 0.8578], ["O", 0.6635, 0.6824, 0.7952], ["O", 0.4522, 0.7795, 0.7918], ["O", 0.5961, 0.022, 0.905], ["O", 0.1232, 0.4668, 0.7951], ["Hf", 0.0029, 0.213, 0.9218], ["O", 0.1279, 0.2796, 0.8329], ["Ti", 0.8895, 0.682, 0.8803], ["Ti", 0.0419, 0.5412, 0.8156], ["Ti", 0.5702, 0.5899, 0.7589], ["O", 0.3693, 0.6893, 0.6766], ["Ti", 0.4202, 0.1272, 0.8088], ["O", 0.1589, 0.829, 0.9555], ["O", 0.5532, 0.3776, 0.9138], ["O", 0.4053, 0.5871, 0.9024], ["O", 0.8786, 0.6918, 0.8373], ["O", 0.9598, 0.5172, 0.9591], ["O", 0.9957, 0.8527, 0.9034], ["O", 0.8072, 0.663, 0.9603], ["Hf", 0.4589, 0.2992, 0.7039], ["O", 0.6122, 0.3049, 0.7293], ["O", 0.2916, 0.1827, 0.7337], ["O", 0.3466, 0.274, 0.8639], ["Ti", 0.1288, 0.0845, 0.7075], ["Hf", 0.8812, 0.0719, 0.7564], ["O", 0.8281, 0.8941, 0.7365], ["Ti", 0.1152, 0.8342, 0.7683], ["Hf", 0.4809, 0.9489, 0.7636], ["Hf", 0.014, 0.3559, 0.7034], ["O", 0.0086, 0.8613, 0.7919], ["O", 0.5484, 0.0397, 0.9596], ["Hf", 0.277, 0.6123, 0.7695], ["O", 0.2902, 0.6451, 0.9583], ["O", 0.7428, 0.4651, 0.8674], ["Hf", 0.698, 0.5176, 0.8179], ["O", 0.0009, 0.9663, 0.6784], ["O", 0.1317, 0.151, 0.9118], ["O", 0.5412, 0.9893, 0.6745], ["O", 0.1384, 0.612, 0.8498], ["O", 0.7451, 0.6516, 0.9047], ["O", 0.1492, 0.4935, 0.9093], ["O", 0.2702, 0.7683, 0.8984], ["Ti", 0.8665, 0.8621, 0.8231], ["O", 0.7192, 0.1305, 0.8405], ["O", 0.6156, 0.4512, 0.7757], ["Ti", 0.3229, 0.5117, 0.9373], ["Hf", 0.1731, 0.0105, 0.9298], ["O", 0.3415, 0.1465, 0.957], ["Hf", 0.8918, 0.7797, 0.7144], ["Ti", 0.5332, 0.3552, 0.8728], ["O", 0.1888, 0.3727, 0.6777], ["Hf", 0.7671, 0.4899, 0.9335], ["O", 0.828, 0.6738, 0.6766], ["O", 0.8401, 0.4645, 0.792], ["O", 0.1398, 0.6945, 0.7868], ["O", 0.5528, 0.1948, 0.8797], ["O", 0.8323, 0.2007, 0.6785], ["O", 0.897, 0.378, 0.8373], ["Hf", 0.3604, 0.5323, 0.7033], ["O", 0.3309, 0.5368, 0.844], ["O", 0.6865, 0.0464, 0.7421], ["O", 0.8541, 0.343, 0.7292], ["O", 0.3716, 0.0109, 0.8392], ["Hf", 0.4251, 0.9482, 0.877], ["O", 0.9526, 0.5916, 0.9049], ["O", 0.7541, 0.3049, 0.9188], ["Hf", 0.5196, 0.6973, 0.8284], ["O", 0.705, 0.607, 0.7313], ["O", 0.2919, 0.1585, 0.6777], ["O", 0.192, 0.4847, 0.7308]]}, "structure_after_r2scan": {"lattice_angstrom": [[9.567, 5.524, 0.0], [-9.567, 5.524, 0.0], [0.0, 0.0, 44.128]], "sites_fractional": [["Ga", 0.003, 0.5013, 0.6366], ["Ga", 0.1711, 0.8346, 0.6358], ["Ga", 0.0021, 0.9946, 0.6377], ["Ga", 0.1715, 0.3375, 0.6364], ["Ga", 0.335, 0.6672, 0.6347], ["Ga", 0.3302, 0.1644, 0.6362], ["Ga", 0.5005, 0.4962, 0.6354], ["Ga", 0.6664, 0.8331, 0.6291], ["Ga", 0.5102, 0.0059, 0.6343], ["Ga", 0.6622, 0.3281, 0.6355], ["Ga", 0.8376, 0.6668, 0.6367], ["Ga", 0.8364, 0.1723, 0.6373], ["N", 0.1695, 0.6675, 0.6209], ["N", 0.3396, 0.0035, 0.6213], ["N", 0.1637, 0.1657, 0.6221], ["N", 0.3375, 0.5024, 0.6209], ["N", 0.5007, 0.8335, 0.6196], ["N", 0.497, 0.3306, 0.6206], ["N", 0.6674, 0.6655, 0.6215], ["N", 0.8362, 0.0015, 0.6233], ["N", 0.6735, 0.1693, 0.6199], ["N", 0.832, 0.497, 0.6223], ["N", 0.004, 0.8327, 0.621], ["N", 0.0037, 0.3337, 0.6214], ["Ga", 0.1665, 0.6667, 0.5771], ["Ga", 0.334, 0.0008, 0.5773], ["Ga", 0.1663, 0.1669, 0.5777], ["Ga", 0.3335, 0.5, 0.577], ["Ga", 0.4985, 0.8332, 0.5757], ["Ga", 0.4993, 0.3323, 0.5769], ["Ga", 0.6667, 0.6647, 0.5766], ["Ga", 0.836, 0.0027, 0.5772], ["Ga", 0.668, 0.1675, 0.5766], ["Ga", 0.8333, 0.4992, 0.5778], ["Ga", 0.0009, 0.8334, 0.5773], ["Ga", 0.0008, 0.3337, 0.5776], ["N", 0.0, 0.5, 0.5625], ["N", 0.1667, 0.8333, 0.5625], ["N", 0.0, 0.0, 0.5625], ["N", 0.1667, 0.3333, 0.5625], ["N", 0.3333, 0.6667, 0.5625], ["N", 0.3333, 0.1667, 0.5625], ["N", 0.5, 0.5, 0.5625], ["N", 0.6667, 0.8333, 0.5625], ["N", 0.5, 0.0, 0.5625], ["N", 0.6667, 0.3333, 0.5625], ["N", 0.8333, 0.6667, 0.5625], ["N", 0.8333, 0.1667, 0.5625], ["Ga", 0.0, 0.5, 0.5181], ["Ga", 0.1667, 0.8333, 0.5181], ["Ga", 0.0, 0.0, 0.5181], ["Ga", 0.1667, 0.3333, 0.5181], ["Ga", 0.3333, 0.6667, 0.5181], ["Ga", 0.3333, 0.1667, 0.5181], ["Ga", 0.5, 0.5, 0.5181], ["Ga", 0.6667, 0.8333, 0.5181], ["Ga", 0.5, 0.0, 0.5181], ["Ga", 0.6667, 0.3333, 0.5181], ["Ga", 0.8333, 0.6667, 0.5181], ["Ga", 0.8333, 0.1667, 0.5181], ["N", 0.1667, 0.6667, 0.5036], ["N", 0.3333, 1.0, 0.5036], ["N", 0.1667, 0.1667, 0.5036], ["N", 0.3333, 0.5, 0.5036], ["N", 0.5, 0.8333, 0.5036], ["N", 0.5, 0.3333, 0.5036], ["N", 0.6667, 0.6667, 0.5036], ["N", 0.8333, 1.0, 0.5036], ["N", 0.6667, 0.1667, 0.5036], ["N", 0.8333, 0.5, 0.5036], ["N", 0.0, 0.8333, 0.5036], ["N", 1.0, 0.3333, 0.5036], ["Ga", 0.1667, 0.6667, 0.4593], ["Ga", 0.3333, 1.0, 0.4593], ["Ga", 0.1667, 0.1667, 0.4593], ["Ga", 0.3333, 0.5, 0.4593], ["Ga", 0.5, 0.8333, 0.4593], ["Ga", 0.5, 0.3333, 0.4593], ["Ga", 0.6667, 0.6667, 0.4593], ["Ga", 0.8333, 1.0, 0.4593], ["Ga", 0.6667, 0.1667, 0.4593], ["Ga", 0.8333, 0.5, 0.4593], ["Ga", 0.0, 0.8333, 0.4593], ["Ga", 1.0, 0.3333, 0.4593], ["N", 0.0, 0.5, 0.4447], ["N", 0.1667, 0.8333, 0.4447], ["N", 0.0, 0.0, 0.4447], ["N", 0.1667, 0.3333, 0.4447], ["N", 0.3333, 0.6667, 0.4447], ["N", 0.3333, 0.1667, 0.4447], ["N", 0.5, 0.5, 0.4447], ["N", 0.6667, 0.8333, 0.4447], ["N", 0.5, 0.0, 0.4447], ["N", 0.6667, 0.3333, 0.4447], ["N", 0.8333, 0.6667, 0.4447], ["N", 0.8333, 0.1667, 0.4447], ["Ga", 0.0, 0.5, 0.4004], ["Ga", 0.1667, 0.8333, 0.4004], ["Ga", 0.0, 0.0, 0.4004], ["Ga", 0.1667, 0.3333, 0.4004], ["Ga", 0.3333, 0.6667, 0.4004], ["Ga", 0.3333, 0.1667, 0.4004], ["Ga", 0.5, 0.5, 0.4004], ["Ga", 0.6667, 0.8333, 0.4004], ["Ga", 0.5, 0.0, 0.4004], ["Ga", 0.6667, 0.3333, 0.4004], ["Ga", 0.8333, 0.6667, 0.4004], ["Ga", 0.8333, 0.1667, 0.4004], ["N", 0.1667, 0.6667, 0.3859], ["N", 0.3333, 1.0, 0.3859], ["N", 0.1667, 0.1667, 0.3859], ["N", 0.3333, 0.5, 0.3859], ["N", 0.5, 0.8333, 0.3859], ["N", 0.5, 0.3333, 0.3859], ["N", 0.6667, 0.6667, 0.3859], ["N", 0.8333, 1.0, 0.3859], ["N", 0.6667, 0.1667, 0.3859], ["N", 0.8333, 0.5, 0.3859], ["N", 0.0, 0.8333, 0.3859], ["N", 1.0, 0.3333, 0.3859], ["H", 0.3333, 1.0, 0.3628], ["H", 0.1667, 0.1667, 0.3628], ["H", 0.3333, 0.5, 0.3628], ["H", 0.5, 0.8333, 0.3628], ["H", 0.6667, 0.6667, 0.3628], ["H", 0.6667, 0.1667, 0.3628], ["H", 0.8333, 0.5, 0.3628], ["H", 0.0, 0.8333, 0.3628], ["H", 1.0, 0.3333, 0.3628], ["Ga", 0.993, 0.5007, 1.0], ["Ga", 0.1657, 0.8335, 0.9985], ["Ga", 0.9994, 0.9969, 0.0005], ["Ga", 0.1643, 0.3344, 0.9977], ["Ga", 0.3275, 0.6644, 0.0007], ["Ga", 0.3361, 0.1679, 0.9988], ["Ga", 0.494, 0.4988, 1.0], ["Ga", 0.664, 0.8305, 0.0008], ["Ga", 0.5033, 0.0042, 0.0006], ["Ga", 0.6633, 0.3337, 0.0038], ["Ga", 0.831, 0.6658, 0.002], ["Ga", 0.8347, 0.1685, 0.0002], ["N", 0.1625, 0.667, 0.0144], ["N", 0.3335, 0.9993, 0.014], ["N", 0.1665, 0.1674, 0.0128], ["N", 0.3269, 0.4985, 0.015], ["N", 0.4974, 0.8325, 0.0137], ["N", 0.4945, 0.3338, 0.0155], ["N", 0.6623, 0.6651, 0.0149], ["N", 0.8327, 0.9991, 0.0144], ["N", 0.6699, 0.1686, 0.0158], ["N", 0.8301, 0.5006, 0.0163], ["N", 0.0004, 0.832, 0.015], ["N", 0.9994, 0.3357, 0.0136], ["Ga", 0.1659, 0.6671, 0.0585], ["Ga", 0.333, 0.9997, 0.0583], ["Ga", 0.1673, 0.1676, 0.0578], ["Ga", 0.332, 0.4993, 0.0587], ["Ga", 0.4994, 0.8331, 0.0586], ["Ga", 0.4983, 0.3334, 0.0591], ["Ga", 0.6657, 0.6661, 0.059], ["Ga", 0.8335, 0.0, 0.0587], ["Ga", 0.6675, 0.1667, 0.0594], ["Ga", 0.8336, 0.5004, 0.0597], ["Ga", 0.0007, 0.8332, 0.0589], ["Ga", 0.0005, 0.334, 0.0582], ["N", 0.0, 0.5, 0.0734], ["N", 0.1667, 0.8333, 0.0734], ["N", 0.0, 0.0, 0.0734], ["N", 0.1667, 0.3333, 0.0734], ["N", 0.3333, 0.6667, 0.0734], ["N", 0.3333, 0.1667, 0.0734], ["N", 0.5, 0.5, 0.0734], ["N", 0.6667, 0.8333, 0.0734], ["N", 0.5, 0.0, 0.0734], ["N", 0.6667, 0.3333, 0.0734], ["N", 0.8333, 0.6667, 0.0734], ["N", 0.8333, 0.1667, 0.0734], ["Ga", 0.0, 0.5, 0.1177], ["Ga", 0.1667, 0.8333, 0.1177], ["Ga", 0.0, 0.0, 0.1177], ["Ga", 0.1667, 0.3333, 0.1177], ["Ga", 0.3333, 0.6667, 0.1177], ["Ga", 0.3333, 0.1667, 0.1177], ["Ga", 0.5, 0.5, 0.1177], ["Ga", 0.6667, 0.8333, 0.1177], ["Ga", 0.5, 0.0, 0.1177], ["Ga", 0.6667, 0.3333, 0.1177], ["Ga", 0.8333, 0.6667, 0.1177], ["Ga", 0.8333, 0.1667, 0.1177], ["N", 0.1667, 0.6667, 0.1322], ["N", 0.3333, 1.0, 0.1322], ["N", 0.1667, 0.1667, 0.1322], ["N", 0.3333, 0.5, 0.1322], ["N", 0.5, 0.8333, 0.1322], ["N", 0.5, 0.3333, 0.1322], ["N", 0.6667, 0.6667, 0.1322], ["N", 0.8333, 1.0, 0.1322], ["N", 0.6667, 0.1667, 0.1322], ["N", 0.8333, 0.5, 0.1322], ["N", 0.0, 0.8333, 0.1322], ["N", 1.0, 0.3333, 0.1322], ["Ga", 0.1667, 0.6667, 0.1766], ["Ga", 0.3333, 1.0, 0.1766], ["Ga", 0.1667, 0.1667, 0.1766], ["Ga", 0.3333, 0.5, 0.1766], ["Ga", 0.5, 0.8333, 0.1766], ["Ga", 0.5, 0.3333, 0.1766], ["Ga", 0.6667, 0.6667, 0.1766], ["Ga", 0.8333, 1.0, 0.1766], ["Ga", 0.6667, 0.1667, 0.1766], ["Ga", 0.8333, 0.5, 0.1766], ["Ga", 0.0, 0.8333, 0.1766], ["Ga", 1.0, 0.3333, 0.1766], ["N", 0.0, 0.5, 0.1911], ["N", 0.1667, 0.8333, 0.1911], ["N", 0.0, 0.0, 0.1911], ["N", 0.1667, 0.3333, 0.1911], ["N", 0.3333, 0.6667, 0.1911], ["N", 0.3333, 0.1667, 0.1911], ["N", 0.5, 0.5, 0.1911], ["N", 0.6667, 0.8333, 0.1911], ["N", 0.5, 0.0, 0.1911], ["N", 0.6667, 0.3333, 0.1911], ["N", 0.8333, 0.6667, 0.1911], ["N", 0.8333, 0.1667, 0.1911], ["Ga", 0.0, 0.5, 0.2354], ["Ga", 0.1667, 0.8333, 0.2354], ["Ga", 0.0, 0.0, 0.2354], ["Ga", 0.1667, 0.3333, 0.2354], ["Ga", 0.3333, 0.6667, 0.2354], ["Ga", 0.3333, 0.1667, 0.2354], ["Ga", 0.5, 0.5, 0.2354], ["Ga", 0.6667, 0.8333, 0.2354], ["Ga", 0.5, 0.0, 0.2354], ["Ga", 0.6667, 0.3333, 0.2354], ["Ga", 0.8333, 0.6667, 0.2354], ["Ga", 0.8333, 0.1667, 0.2354], ["N", 0.1667, 0.6667, 0.2499], ["N", 0.3333, 1.0, 0.2499], ["N", 0.1667, 0.1667, 0.2499], ["N", 0.3333, 0.5, 0.2499], ["N", 0.5, 0.8333, 0.2499], ["N", 0.5, 0.3333, 0.2499], ["N", 0.6667, 0.6667, 0.2499], ["N", 0.8333, 1.0, 0.2499], ["N", 0.6667, 0.1667, 0.2499], ["N", 0.8333, 0.5, 0.2499], ["N", 0.0, 0.8333, 0.2499], ["N", 1.0, 0.3333, 0.2499], ["H", 0.3333, 1.0, 0.273], ["H", 0.1667, 0.1667, 0.273], ["H", 0.3333, 0.5, 0.273], ["H", 0.5, 0.8333, 0.273], ["H", 0.6667, 0.6667, 0.273], ["H", 0.6667, 0.1667, 0.273], ["H", 0.8333, 0.5, 0.273], ["H", 0.0, 0.8333, 0.273], ["H", 1.0, 0.3333, 0.273], ["O", 0.677, 0.8429, 0.9578], ["Hf", 0.6732, 0.1725, 0.7074], ["Ti", 0.324, 0.3658, 0.8337], ["O", 0.1554, 0.3415, 0.9554], ["Ti", 0.7571, 0.2565, 0.8073], ["O", 0.2091, 0.8473, 0.6761], ["Hf", 0.8395, 0.8276, 0.9323], ["O", 0.324, 0.9826, 0.7787], ["O", 0.1039, 0.9346, 0.7302], ["O", 0.3843, 0.4955, 0.7853], ["O", 0.8365, 0.9985, 0.9154], ["O", 0.344, 0.243, 0.8019], ["O", 0.4588, 0.5082, 0.9599], ["Hf", 0.3653, 0.8605, 0.6971], ["Ti", 0.2874, 0.623, 0.8761], ["O", 0.0251, 0.1707, 0.7178], ["O", 0.6033, 0.2718, 0.6746], ["O", 0.8484, 0.1553, 0.9578], ["Hf", 0.1384, 0.654, 0.9322], ["O", 0.9669, 0.6747, 0.742], ["O", 0.9717, 0.0046, 0.8494], ["Ti", 0.2895, 0.2979, 0.7664], ["O", 0.3506, 0.0337, 0.9078], ["Hf", 0.5364, 0.1812, 0.9296], ["O", 0.8598, 0.9971, 0.7991], ["O", 0.4315, 0.4305, 0.7331], ["O", 0.8746, 0.2184, 0.789], ["O", 0.3196, 0.7841, 0.7396], ["O", 0.6006, 0.3022, 0.8259], ["Ti", 0.6919, 0.003, 0.9384], ["O", 0.0259, 0.5009, 0.6768], ["O", 0.7102, 0.8102, 0.846], ["Hf", 0.7859, 0.2877, 0.8741], ["O", 0.4676, 0.0397, 0.7229], ["O", 0.0035, 0.9683, 0.9589], ["O", 0.548, 0.5061, 0.8414], ["O", 0.4847, 0.4718, 0.6772], ["O", 0.4829, 0.673, 0.7373], ["O", 0.5823, 0.1265, 0.7886], ["Hf", 0.9392, 0.1586, 0.8349], ["O", 0.9379, 0.2314, 0.8816], ["O", 0.1112, 0.2072, 0.7708], ["Hf", 0.7933, 0.4797, 0.7483], ["O", 0.6479, 0.3419, 0.9632], ["O", 0.4518, 0.796, 0.857], ["O", 0.6729, 0.6864, 0.7951], ["O", 0.4601, 0.7842, 0.7914], ["O", 0.6009, 0.0216, 0.9055], ["O", 0.1389, 0.471, 0.7961], ["Hf", 0.0074, 0.208, 0.9221], ["O", 0.1406, 0.2825, 0.8339], ["Ti", 0.9011, 0.685, 0.8802], ["Ti", 0.0521, 0.5427, 0.8153], ["Ti", 0.5808, 0.5954, 0.7587], ["O", 0.3744, 0.6919, 0.6768], ["Ti", 0.4276, 0.1297, 0.8085], ["O", 0.1665, 0.8313, 0.9559], ["O", 0.5666, 0.379, 0.9132], ["O", 0.4163, 0.5994, 0.9031], ["O", 0.8828, 0.6973, 0.8378], ["O", 0.9692, 0.5221, 0.9592], ["O", 0.0066, 0.8525, 0.904], ["O", 0.8141, 0.6636, 0.9603], ["Hf", 0.468, 0.3037, 0.7043], ["O", 0.6212, 0.3087, 0.7297], ["O", 0.3002, 0.1876, 0.7341], ["O", 0.3592, 0.28, 0.8646], ["Ti", 0.1378, 0.0892, 0.708], ["Hf", 0.8895, 0.0758, 0.756], ["O", 0.8365, 0.8964, 0.7372], ["Ti", 0.1244, 0.8374, 0.7685], ["Hf", 0.4895, 0.9529, 0.7629], ["Hf", 0.0215, 0.3596, 0.7034], ["O", 0.02, 0.8646, 0.7924], ["O", 0.5557, 0.039, 0.9601], ["Hf", 0.2857, 0.6171, 0.769], ["O", 0.2953, 0.6466, 0.9587], ["O", 0.7562, 0.467, 0.8667], ["Hf", 0.7078, 0.5215, 0.8175], ["O", 0.0077, 0.971, 0.6789], ["O", 0.1404, 0.1521, 0.9126], ["O", 0.548, 0.9918, 0.6744], ["O", 0.145, 0.6148, 0.8499], ["O", 0.7563, 0.6533, 0.9042], ["O", 0.1613, 0.5019, 0.9091], ["O", 0.2792, 0.7749, 0.8983], ["Ti", 0.8727, 0.8674, 0.8237], ["O", 0.7291, 0.1337, 0.8407], ["O", 0.625, 0.4555, 0.7756], ["Ti", 0.3284, 0.5149, 0.9369], ["Hf", 0.1836, 0.0121, 0.9296], ["O", 0.3489, 0.1467, 0.9574], ["Hf", 0.9016, 0.784, 0.7145], ["Ti", 0.546, 0.356, 0.8719], ["O", 0.1948, 0.3747, 0.6778], ["Hf", 0.7765, 0.4904, 0.9331], ["O", 0.8353, 0.6788, 0.6767], ["O", 0.8487, 0.4662, 0.7924], ["O", 0.1492, 0.6953, 0.7864], ["O", 0.566, 0.1959, 0.8795], ["O", 0.8398, 0.203, 0.6787], ["O", 0.9114, 0.3747, 0.8368], ["Hf", 0.3673, 0.535, 0.7032], ["O", 0.3419, 0.5405, 0.8448], ["O", 0.6938, 0.0493, 0.7419], ["O", 0.863, 0.3462, 0.7297], ["O", 0.3756, 0.0168, 0.8395], ["Hf", 0.434, 0.9529, 0.8764], ["O", 0.9612, 0.5913, 0.9048], ["O", 0.765, 0.3056, 0.9189], ["Hf", 0.5266, 0.7006, 0.8275], ["O", 0.7149, 0.6098, 0.7312], ["O", 0.3006, 0.1631, 0.678], ["O", 0.199, 0.4866, 0.731]]}, "definitions": "The barrier for holes is the channel's valence edge less the insulator's, and that for electrons is the insulator's conduction edge less the channel's. By our own rule, the glass's valence edge passes over one filled level for every 20 anions, which in oxides usually puts it 0.2 to 0.7 eV under the highest, and with nitrogen can put it further. Its conduction edge passes over up to as many empty levels that are spread over fewer than ten atoms.", "run_times": ["r²SCAN and HSE06 on the channel's crystal (4 atoms): 11 s on 16 vCPUs (Intel Xeon).", "melt, quench and vibrations of the glass with PET-MAD, 6 runs (105 atoms): 1,919 to 3,175 s each on 4 vCPUs (AMD EPYC).", "r²SCAN relaxation of the glass in the DFT code, 6 runs (105 atoms): 136 to 359 s each on 16 vCPUs (AMD EPYC).", "levels of the glass in the DFT code, once with HSE06 and twice with dielectric-dependent PBE0, 6 runs (105 atoms): 445 to 846 s each on 16 vCPUs (AMD EPYC, Intel Xeon).", "melt and quench of the insulator on the channel with PET-MAD, 10 runs (282 atoms): 1,068 to 2,437 s each on 16 vCPUs (AMD EPYC, Intel Xeon).", "r²SCAN relaxation of the stack in the DFT code, 10 runs (372 atoms): 495 to 902 s each on 16 vCPUs (AMD EPYC, Intel Xeon)."]}